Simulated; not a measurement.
{"formula": "KF4", "space_group": "P4/mbm", "property": "refractive index and optical absorption", "method": {"name": "r²SCAN by independent particles, moved to HSE06's gap, without excitons, local fields, phonons or spin–orbit coupling", "program": "dft", "known_error": "In our tests on 54 crystals with direct gaps over 1.2 eV, it missed the refractive index measured below the gap by 3% on average, while Abbe numbers were about a quarter too high, and absorption near the edge was often only half the measured."}, "notes": ["The onsets rest on HSE06's gap, which is too narrow in such halides, and leave out excitons, which lower a real edge and so take back part of that error. In our tests on five, that gap lay from 1.5 eV under the measured edge of absorption to 0.3 above it.", "The remaining notes are on the crystal's structure and ground state.", "DFT overbinds the F₃⁻ ion. In our test of the free ion, F⁻ and F₂ bind by 1.03 eV in CCSD(T), but by 1.76 in r²SCAN and 1.24 in HSE06. So a crystal that holds it can seem more stable than it is, by about that difference for each ion. In our tests on three salts of Br₃⁻ and I₃⁻, which are measured from the solid halogens, r²SCAN and HSE06 differed by under 0.1 eV, against 0.6 to 0.7 for those of F₃⁻.", "The gap of a halide in r²SCAN is typically 25 to 35% too narrow, by our tests."], "values": {"refractive_index_at_long_wavelengths": 1.63, "electronic_permittivity": 2.66, "refractive_index_at_589_nm": 1.69, "refractive_index_at_589_nm_by_polarisation": {"across c": 1.83, "along c": 1.37}, "birefringence_at_long_wavelengths": 0.383, "birefringence_at_589_nm": 0.456, "abbe_number": 14, "onset_of_direct_absorption_at_1_per_μm_eV": 4.06, "onset_above_band_gap_eV": 0.03, "onset_of_direct_absorption_at_10_per_μm_eV": 4.64, "direct_absorption_at_589_nm_per_μm": 0, "efficiency_of_an_ideal_solar_cell_0.5_μm_thick_by_direct_absorption_percent": 0.0}, "structure": {"cell": {"a": 9.257, "c": 3.833}, "sites": [["K", "4g", 0.2254, 0.7254, 0], ["F", "4e", 0, 0, 0.1828], ["F", "4h", 0.3877, 0.8877, 0.5], ["F", "8j", 0.0157, 0.7452, 0.5]], "relaxed_in": "r²SCAN", "starting_structure": "a calculated one from the Alexandria database"}, "ground_state": {"method": "r²SCAN", "program": "dft", "energy_above_hull_meV_per_atom": 75, "magnetic_order": "none"}, "notes_on_the_results": {"notes": ["Every transition is moved up by 1.82 eV, which makes the least direct gap 4.03 eV, as in HSE06. That is also its band gap.", "The transition across r²SCAN's least direct gap, at Z, is weak: its Kane energy 2|p|²/m is 0.17 eV, as a mean over polarisations (0.25 across c and 0.00 along c). That is summed over the 2 transitions within about 0.03 eV of the lowest. The first transition at that point whose mean Kane energy is 1 eV or more lies 1.25 eV higher.", "Some polarisation reaches 1 per μm at 4.05 eV, and at 4.51 eV all of them do, a spread of 0.46 eV. By axis, it is first reached at 4.05 eV across c and 4.51 eV along c.", "Up to 11 eV, the mean ε₂, smoothed by 0.1 eV, has a peak of 19 at 5.4 eV."]}, "run_times": {"this_property": ["HSE06 single point (20 atoms, 32 k-points): 39 s on 16 vCPUs (Intel Xeon).", "r²SCAN single point with independent-particle optics (20 atoms, 72 k-points, 141 bands, k·p interpolation between the k-points): 74 s on 4 vCPUs (Intel Xeon).", "r²SCAN single point with independent-particle optics (20 atoms, 72 k-points, 1 k-point for the optics, 31 empty bands): 26 s on 4 vCPUs (Intel Xeon).", "Together these used 17 vCPU-minutes."]}}